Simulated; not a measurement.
{"formula": "CaLaRh2In4", "space_group": "Amm2", "property": "relaxed structure and formation energy", "method": {"name": "r²SCAN", "program": "dft", "known_error": "On alloys and other crystals with few anions or none in our tests, it missed measured formation enthalpies by 0.05 eV per atom and volumes by 1.5% on average. Its competing phases and elements may have used one too. Put on one zero, their energies agreed within 0.13 meV per atom in nine of ten, but about one magnetic run in fifty ended in another state."}, "notes": ["A learned potential took the relaxation's first steps, and DFT finished it. No distortion of lower symmetry was looked for, except any that an order of spins or orbitals brings, so the crystal may be unstable against one.", "The hull is built from a list of measured and predicted phases of these elements, in the same method. Most of those were relaxed by a learned potential and then loosely by DFT, which in a few left the potential's cell as it was.", "In our tests the cohesive energies of 22 transition metals missed by 0.4 eV per atom on average, and a compound carries its elements' errors in proportion.", "The states at the Fermi level are averaged over about 0.1 eV.", "A label such as Rh1 counts that element's sites, in the structure's order.", "Our list of phases has no other structure of this formula, so none was compared."], "values": {"formation_energy_eV_per_atom": -0.707, "energy_above_hull_meV_per_atom": 0, "cohesive_energy_eV_per_atom": 4.02, "band_gap_eV": 0.0, "states_at_fermi_level_per_eV_per_atom": 0.4, "unenhanced_sommerfeld_coefficient_mJ_per_K2_per_mol_of_atoms": 0.95, "density_g_per_cm3": 7.72, "volume_Å3_per_atom": 22.7, "magnetic_order": "none", "dimensions_of_bonding": 3, "is_polar": true, "nearest_neighbours_Å": {"La–Rh": 2.69, "Rh–In": 2.74, "Ca–Rh": 2.82}, "neighbours": {"Ca": "3 Rh (1 at 2.82 and 2 at 3.18 Å) and 10 In (2 at 3.29, 4 at 3.37 and 4 at 3.49 Å)", "La": "3 Rh (1 at 2.69 and 2 at 3.27 Å) and 10 In (2 at 3.38, 4 at 3.45 and 4 at 3.49 Å)", "Rh1": "6 In (2 at 2.74 and 4 at 2.79 Å) and 3 Ca (1 at 2.82 and 2 at 3.18 Å)", "Rh2": "3 La (1 at 2.69 and 2 at 3.27 Å) and 6 In (4 at 2.83 and 2 at 2.85 Å)", "In1": "3 Rh (2 at 2.79 and 1 at 2.85 Å), 4 In (1 at 3.09, 2 at 3.12 and 1 at 3.17 Å), 3 Ca (1 at 3.29 and 2 at 3.49 Å) and 2 La at 3.45 Å", "In2": "3 Rh (1 at 2.74 and 2 at 2.83 Å), 4 In (2 at 3.12, 1 at 3.17 and 1 at 3.27 Å), 2 Ca at 3.37 Å and 3 La (1 at 3.38 and 2 at 3.49 Å)"}, "lowest_mixture_of_other_formulas": [{"formula": "CaRhIn2", "space_group": "Pnma", "share_of_atoms": 0.5, "formation_energy_eV_per_atom": -0.633, "structure_is_from": "the Materials Project"}, {"formula": "LaRhIn2", "space_group": "Cmcm", "share_of_atoms": 0.5, "formation_energy_eV_per_atom": -0.772, "structure_is_from": "the Materials Project"}], "energy_above_that_mixture_meV_per_atom": -4}, "structure": {"cell": {"a": 7.991, "b": 4.47, "c": 10.167}, "sites": [["Ca", "2a", 0, 0, 0], ["La", "2b", 0.5, 0, 0.1225], ["Rh", "2a", 0, 0, 0.2773], ["Rh", "2b", 0.5, 0, 0.858], ["In", "4c", 0.1935, 0, 0.7147], ["In", "4c", 0.2956, 0, 0.4136]], "relaxed_in": "r²SCAN", "before_relaxation": {"source": "a calculated one from the Open Quantum Materials Database", "space_group": "Amm2", "cell": {"a": 8.043, "b": 4.474, "c": 10.241}, "sites": [["Ca", "2a", 0, 0, 0], ["La", "2b", 0.5, 0, 0.1269], ["Rh", "2a", 0, 0, 0.2802], ["Rh", "2b", 0.5, 0, 0.8562], ["In", "4c", 0.1938, 0, 0.7141], ["In", "4c", 0.296, 0, 0.4177]]}}, "notes_on_the_results": {"notes": ["The formation energy is relative to fcc Ca, double hcp La, fcc Rh and tetragonal In.", "The relaxed crystal is itself among the listed phases, one from OQMD.", "No lower state came from starting with parallel or opposed spins."]}, "run_times": {"relaxation_and_ground_state": ["The learned potential PET-MAD, first guess at the structure, which DFT may not use (8 atoms): 22 s on 4 vCPUs (AMD EPYC).", "r²SCAN single point, 8 runs (8 atoms): from 16 s (256 k-points, light settings) to 50 s (480 k-points) on 4 vCPUs (AMD EPYC), summing to 4.3 min.", "r²SCAN single point, 4 runs (16 atoms, spin-polarised, light settings): from 18 s (128 k-points) to 25 s (120 k-points) on 16 vCPUs, summing to 89 s.", "r²SCAN relaxation (8 atoms, 240 k-points, 7 steps): 20 s on 16 vCPUs (AMD EPYC).", "r²SCAN single point with band energies (8 atoms, 240 k-points, bands at 244 k-points): 24 s on 16 vCPUs (AMD EPYC).", "Together these used 54 vCPU-minutes."]}}